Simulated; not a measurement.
{"formula": "BaGa2GeO6", "space_group": "C2/c", "property": "Bader charges", "method": {"name": "r²SCAN, with Bader's analysis of the density", "program": "our DFT code", "known_error": "In our tests on over 100 crystals, our DFT code's and VASP's mean charges of an element differed by 0.01 e in the median, and by about 0.3 e at most, in perchlorates, where our DFT code's match a calculation with all the electrons."}, "notes": ["A Bader charge is not an oxidation state: in a salt it's usually smaller, and in an alloy it also counts how the atoms share the space.", "Our own script averages the atoms' charges, and gives any maximum of the density on a bond between two like atoms of a non-metal or metalloid to those atoms.", "The remaining notes are on the crystal's structure and ground state.", "The gap in r²SCAN is typically 20 to 30% too narrow, by our tests."], "values": {"mean_charges_e": {"Ba": 1.65, "Ga": 1.96, "Ge": 2.48, "O": -1.34}, "mean_basin_volumes_Å3": {"Ba": 24.3, "Ga": 9.9, "Ge": 7.9, "O": 16.8}}, "structure": {"cell": {"a": 11.437, "b": 9.546, "c": 6.595, "beta": 122.06}, "sites": [["Ba", "4e", 0, 0.1972, 0.25], ["Ga", "8f", 0.2046, 0.4414, 0.1339], ["Ge", "4e", 0, 0.8153, 0.25], ["O", "8f", 0.104, 0.0813, 0.6888], ["O", "8f", 0.1092, 0.2759, 0.0106], ["O", "8f", 0.1722, 0.445, 0.3846]], "relaxed_in": "r²SCAN", "starting_structure": "a calculated one from the Alexandria database"}, "ground_state": {"method": "r²SCAN", "program": "our DFT code", "energy_above_hull_meV_per_atom": 102, "magnetic_order": "none"}, "run_times": {"this_property": ["Our DFT code, r²SCAN single point with Bader charges (20 atoms, 120 k-points): 16 s on 16 vCPUs (AMD EPYC)."]}}